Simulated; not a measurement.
{"formula": "Li2Hg2TeO6", "space_group": "C2/m", "property": "relaxed structure and formation energy", "method": {"name": "r²SCAN", "program": "dft", "known_error": "On oxides and halides in our tests, it missed measured formation enthalpies by 0.07 eV per atom and volumes by 1% on average. Its competing phases and elements may have used any of our builds. Put on one zero, their energies agreed within 0.13 meV per atom in nine of ten, but about one magnetic run in fifty ended in another state."}, "notes": ["A learned potential took the relaxation's first steps, and DFT finished it. No distortion of lower symmetry was looked for, except any that an order of spins or orbitals brings, so the crystal may be unstable against one.", "The values with spin–orbit coupling rest on a further run, with no atom moved. All the others leave it out.", "The hull is built from a list of measured and predicted phases of these elements, in the same method. Most of those were relaxed by a learned potential and then loosely by DFT, which in a few left the potential's cell as it was.", "A label such as O1 counts that element's sites, in the structure's order.", "Our list of phases has no other structure of this formula, so none was compared.", "The gap in r²SCAN is typically 20 to 30% too narrow, by our tests."], "values": {"formation_energy_eV_per_atom": -1.188, "energy_above_hull_meV_per_atom": 37, "cohesive_energy_eV_per_atom": 3.32, "band_gap_eV": 2.29, "gap_is_direct": false, "least_direct_gap_eV": 2.68, "density_g_per_cm3": 7.27, "volume_Å3_per_atom": 13.27, "magnetic_order": "none", "formation_energy_with_spin_orbit_eV_per_atom": -1.185, "band_gap_with_spin_orbit_eV": 2.31, "least_direct_gap_with_spin_orbit_eV": 2.7, "dimensions_of_bonding": 3, "is_polar": false, "nearest_neighbours_Å": {"Te–O": 1.87, "Hg–O": 2.03, "Li–O": 2.06}, "neighbours": {"Li": "6 O (2 at 2.06, 2 at 2.20 and 2 at 2.27 Å) [LiO₆ octahedron, uneven bonds, angles 76 to 105°]", "Hg": "4 O (2 at 2.03 and 2 at 2.82 Å, the nearest two 176° apart) [HgO₄, with angles of 67, 110, 114 and 176°; 2 more O at 2.98 Å]", "Te": "6 O (2 at 1.87 and 4 at 1.99 Å) [TeO₆ octahedron, angles 86 to 94°]", "O1": "1 Te at 1.87 Å, 2 Li at 2.06 Å and 2 Hg at 2.82 Å", "O2": "1 Te at 1.99 Å, 1 Hg at 2.03 Å and 2 Li at 2.20 and 2.27 Å"}, "shortest_distances_of_other_pairs_Å": {"Li–Li": 2.84, "Hg–Hg": 3.06, "Li–Hg": 3.35}, "lowest_mixture_of_other_formulas": [{"formula": "Hg3TeO6", "space_group": "Ia-3", "share_of_atoms": 0.455, "formation_energy_eV_per_atom": -0.708, "structure_is_from": "the Materials Project"}, {"formula": "Li4TeO5", "space_group": "P-1", "share_of_atoms": 0.455, "formation_energy_eV_per_atom": -1.907, "structure_is_from": "the Materials Project"}, {"formula": "HgO", "space_group": "Pnma", "share_of_atoms": 0.091, "formation_energy_eV_per_atom": -0.403, "structure_is_from": "the Materials Project"}], "energy_above_that_mixture_meV_per_atom": 37}, "structure": {"cell": {"a": 5.463, "b": 9.211, "c": 5.817, "beta": 94.27}, "sites": [["Li", "4g", 0, 0.3456, 0], ["Hg", "4h", 0, 0.1661, 0.5], ["Te", "2a", 0, 0, 0], ["O", "4i", 0.2796, 0, 0.8325], ["O", "8j", 0.154, 0.1576, 0.1937]], "relaxed_in": "r²SCAN", "before_relaxation": {"source": "a calculated one from the Alexandria database", "space_group": "C2/m", "cell": {"a": 5.657, "b": 9.355, "c": 5.9, "beta": 96.69}, "sites": [["Li", "4g", 0, 0.3445, 0], ["Hg", "4h", 0, 0.1657, 0.5], ["Te", "2a", 0, 0, 0], ["O", "4i", 0.2739, 0, 0.8417], ["O", "8j", 0.1524, 0.1583, 0.1978]]}}, "notes_on_the_results": {"notes": ["Through its 6 O, Li shares edges with 3 Li and 3 Te, and corners with 8 Hg. Through its 4 O, Hg shares edges with 1 Hg and 2 Te, and corners with 8 Li. Through its 6 O, Te shares edges with 6 Li and 4 Hg.", "The formation energy is relative to bcc Li, solid Hg, trigonal Te and O₂ molecules.", "No moments survive from a start with parallel spins.", "The band gap is indirect, from the zone-boundary point k = (0.5, 0.5, 0) to Γ. The least direct gap lies at a point near k = (0.17, 0, 0.07). Here k is in the reciprocal axes of the conventional cell."]}, "run_times": {"relaxation_and_ground_state": ["The learned potential PET-MAD, first guess at the structure, which DFT may not use (11 atoms): 17 s on 4 vCPUs (AMD EPYC).", "r²SCAN single point, 3 runs (11 atoms): from 12 s (45 k-points) to 26 s (288 k-points) on 4 vCPUs (Intel Xeon), summing to 60 s.", "r²SCAN relaxation (11 atoms, 60 k-points, 6 steps): 27 s on 4 vCPUs (Intel Xeon).", "r²SCAN single point with band energies (11 atoms, 60 k-points, bands at 136 k-points): 9 s on 16 vCPUs (Intel Xeon).", "r²SCAN single point with band energies, 2 runs (11 atoms, 60 k-points): 10 s (bands at 10 k-points) and 18 s (bands at 47 k-points) on 4 vCPUs (Intel Xeon).", "r²SCAN+SOC single point with band energies (11 atoms, 45 k-points, bands at 11 k-points): 3 s on 16 vCPUs (AMD EPYC).", "Together these used 12 vCPU-minutes."]}}